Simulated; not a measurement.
{"formula": "LiNO3", "space_group": "R-3c", "property": "relaxed structure and ground state", "method": {"name": "r²SCANh", "program": "dft", "in_general": "The crystal is relaxed with density functional theory in a plane-wave PAW code, using r²SCANh, a hybrid of r²SCAN with a tenth of exact exchange, with spin. DFT starts from a learned potential's guess (PET-MAD or PET-OMat) where that lies near the starting structure, and from the starting structure too where the guess goes far. A few collinear magnetic orders are tried wherever a moment survives, and the relaxation keeps the starting symmetry unless such an order lowers it. All this is at 0 K, for perfectly ordered crystals, without zero-point energy, spin–orbit coupling, a Hubbard U or long-range dispersion forces. Here r²SCAN relaxes each crystal first and searches its magnetic orders. r²SCANh then relaxes it again on a coarser k-mesh, and its energy is corrected to the usual mesh by the change that r²SCAN shows between the two. That leaves an error of about 2 meV per atom in an insulator, and up to 20 in a metal. Where both functionals give a crystal no moments and a gap of over 0.15 eV, and r²SCAN shows that the coarser mesh displaces its structure, that is corrected in the same way."}, "values": {"volume_Å3_per_atom": 9.37, "density_g_per_cm3": 2.44, "formation_energy_eV_per_atom": -1.012, "band_gap_eV": 4.78, "least_direct_gap_eV": 5.17, "magnetic_order": "none"}, "structure": {"cell": {"a": 4.66, "c": 14.952}, "sites": [["Li", "6b", 0, 0, 0], ["N", "6a", 0, 0, 0.25], ["O", "18e", 0.2669, 0, 0.25]], "relaxed_in": "r²SCANh", "starting_structure": "a calculated one from the Materials Project", "before_relaxation": {"space_group": "R-3c", "cell": {"a": 4.655, "c": 14.836}, "sites": [["Li", "6b", 0, 0, 0], ["N", "6a", 0, 0, 0.25], ["O", "18e", 0.2702, 0, 0.25]]}}, "notes_on_the_results": {"notes": ["Relaxed LiNO₃: space group R-3c, 10 atoms in the primitive cell, 9.37 Å³ per atom, 2.44 g/cm³", "Neighbours: Li has 6 O at 2.13 Å [LiO₆ octahedron]. N has 3 O at 1.24 Å. O has 1 N at 1.24 Å and 2 Li at 2.13 Å. The shortest Li–Li distance is 3.67 Å.", "Formation energy: −1.012 eV per atom, from bcc Li (space group Im-3m), N₂ molecules and O₂ molecules.", "Magnetism: no moments.", "r²SCAN had relaxed the crystal to 9.44 Å³ per atom.", "Band gap (r²SCANh): 4.78 eV, indirect, from a point near k = (0.24, 0.38, 1) to a point near k = (0, 0, 0.75). The least direct gap is 5.17 eV, at the zone-boundary point k = (0, 0.5, 1). The nitrate ion also absorbs light near 4.1 eV, by an excitation within the ion, which a band gap leaves out (in water at 303 nm: Holliman et al., 2017, Sci. Rep. 7, 11105). On this structure r²SCAN's gap is 3.71 eV, and its least direct gap is 4.09 eV. Here k is in the reciprocal axes of the conventional cell."]}, "run_times": {"this_calculation": ["r²SCAN single point, 4 runs (10 atoms): from 3 s (50 k-points) to 5 s (448 k-points) on 4 vCPUs (AMD EPYC), summing to 16 s.", "r²SCAN relaxation (10 atoms, 108 k-points, 5 steps): 4 s on 4 vCPUs (AMD EPYC).", "r²SCANh relaxation (10 atoms, 50 k-points, 6 steps): 15 s on 16 vCPUs (AMD EPYC).", "r²SCAN single point with band energies, 3 runs (10 atoms, 108 k-points): from 4 s (bands at 57 k-points) to 5 s (bands at 92 k-points) on 4 vCPUs (AMD EPYC), summing to 13 s.", "r²SCANh single point with band energies (10 atoms, 4×4×4 k-mesh, bands at 3 k-points): 8 s on 16 vCPUs (Intel Xeon).", "Together these used 8.3 vCPU-minutes."]}}